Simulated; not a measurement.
{"formula": "NaGdPd2F8", "space_group": "I422", "property": "electric field gradients and quadrupole couplings", "method": {"name": "r²SCAN", "program": "dft", "known_error": "In our tests on 74 crystals, none a known magnet or with a U, 83 quadrupole couplings lay typically 10% from the measured ones, but small ones can be far off, and in four salts with nearly degenerate d orbitals Fe's Mössbauer splittings were mostly 1.6 to 3 times too large."}, "notes": ["The gradients are for atoms at rest. Vzz is the tensor's principal value of largest size. A coupling is the size of eQVzz/h, for the isotope's tabulated quadrupole moment Q (Stone, IAEA, INDC(NDS)-0833, 2021).", "Spin–orbit coupling is left out, which can move the gradients at and beside Gd. In our tests it moved some heavy elements' by next to nothing, and Bi's in Bi₂Se₃ by over half.", "The gradient at Gd is less sure than the known error says: in our tests on three metals, Gd's was 0.4 to 1.6 times the measured one.", "The gradients are those of the magnetic state, whose order, uneven filling of the orbitals or slight distortion can give a site a gradient or an asymmetry that the structure's symmetry forbids. Where it makes a site's atoms differ, the largest is given. An NQR line leaves out the hyperfine field of that order, which would split it.", "The remaining notes are on the crystal's structure and ground state.", "The gap of a halide in r²SCAN is typically 25 to 35% too narrow, by our tests.", "r²SCAN can choose the wrong magnetic order, or give one to a crystal that really has none."], "caution": "The crystal's structure or ground state is in some doubt; see the notes after the results.", "structure": {"cell": {"a": 5.535, "c": 10.557}, "sites": [["Na", "2a", 0, 0, 0], ["Gd", "2b", 0, 0, 0.5], ["Pd", "4d", 0, 0.5, 0.25], ["F", "16k", 0.1691, 0.3162, 0.6145]], "relaxed_in": "r²SCAN", "starting_structure": "a calculated one, made by putting other elements into a structure from the Materials Project or the Crystallography Open Database and relaxing it with the learned potential PET-OMat"}, "values": {"sites": {"Na": {"Vzz_1e21_V_per_m2": 0.52, "asymmetry": 0.0, "Vzz_axis": "along c", "isotope": "23Na", "quadrupole_coupling_size_MHz": 1.3, "highest_NQR_line_MHz": 0.651}, "Gd": {"Vzz_1e21_V_per_m2": 12.5, "asymmetry": 0.0, "isotope": "155Gd", "quadrupole_coupling_size_MHz": 383, "highest_NQR_line_MHz": 192}, "Pd": {"Vzz_1e21_V_per_m2": null}, "F": {"Vzz_1e21_V_per_m2": 12.7, "asymmetry": 0.3}}}, "ground_state": {"method": "r²SCAN", "program": "dft", "energy_above_hull_meV_per_atom": 27, "magnetic_order": "ferromagnetic", "kind_of_order_is_decided_in_this_method": false}, "notes_on_the_results": {"notes": ["In 10²¹ V/m², Vzz comes out as −36.2 (asymmetry 0.07) at Pd. That isn't given as a value, since it's what is left of large parts that cancel, on which our codes have disagreed.", "The remaining notes are on the crystal's structure and ground state.", "The magnetic order is undecided, since the lowest states are too close to rank with confidence."]}, "run_times": {"this_property": ["r²SCAN single point with electric field gradients (12 atoms, 256 k-points, spin-polarised): 2.6 min on 4 vCPUs (Intel Xeon)."]}}